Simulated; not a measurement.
{"formula": "La2SiO4(CN2)", "space_group": "P-1", "property": "electric field gradients and quadrupole couplings", "method": {"name": "r²SCAN", "program": "dft", "known_error": "In our tests on 74 crystals, 83 quadrupole couplings of various elements lay typically 10% from the measured ones, and within 25% four times in five, though small ones can be far off."}, "notes": ["The gradients are for atoms at rest. Vzz is the tensor's principal value of largest size. A coupling is the size of eQVzz/h, for the isotope's tabulated quadrupole moment Q (Stone, IAEA, INDC(NDS)-0833, 2021). A site's number counts its element's sites in the structure's order.", "The remaining notes are on the crystal's structure and ground state.", "The gap in r²SCAN is typically 20 to 30% too narrow, by our tests."], "caution": "Some of these results are doubtful; see the notes after them.", "values": {"sites": {"La1": {"Vzz_1e21_V_per_m2": 10.8, "asymmetry": 0.35, "isotope": "139La", "quadrupole_coupling_size_MHz": 53.9, "highest_NQR_line_MHz": 11.4}, "La2": {"Vzz_1e21_V_per_m2": -8.31, "asymmetry": 0.96, "isotope": "139La", "quadrupole_coupling_size_MHz": 41.4, "highest_NQR_line_MHz": 7.99}, "Si": {"Vzz_1e21_V_per_m2": -2.6, "asymmetry": 0.4}, "C": {"Vzz_1e21_V_per_m2": -4.12, "asymmetry": 0.07}, "O1": {"Vzz_1e21_V_per_m2": 3.27, "asymmetry": 0.45, "isotope": "17O", "quadrupole_coupling_size_MHz": 2.02, "highest_NQR_line_MHz": 0.585}, "O2": {"Vzz_1e21_V_per_m2": 2.62, "asymmetry": 0.37, "isotope": "17O", "quadrupole_coupling_size_MHz": 1.62, "highest_NQR_line_MHz": 0.474}, "O3": {"Vzz_1e21_V_per_m2": 3.34, "asymmetry": 0.22, "isotope": "17O", "quadrupole_coupling_size_MHz": 2.07, "highest_NQR_line_MHz": 0.615}, "O4": {"Vzz_1e21_V_per_m2": 4.08, "asymmetry": 0.29, "isotope": "17O", "quadrupole_coupling_size_MHz": 2.52, "highest_NQR_line_MHz": 0.745}, "N1": {"Vzz_1e21_V_per_m2": -1.01, "asymmetry": 0.65, "Vzz_axis": "at 85° to its shortest bond (to C)", "isotope": "14N", "quadrupole_coupling_size_MHz": 0.501, "highest_NQR_line_MHz": 0.457}, "N2": {"Vzz_1e21_V_per_m2": 1.32, "asymmetry": 0.41, "Vzz_axis": "towards a neighbouring C", "isotope": "14N", "quadrupole_coupling_size_MHz": 0.652, "highest_NQR_line_MHz": 0.556}}}, "structure": {"cell": {"a": 6.55, "b": 6.817, "c": 6.833, "alpha": 86.99, "beta": 73.47, "gamma": 74.4}, "sites": [["La", "2i", 0.0471, 0.1785, 0.2148], ["La", "2i", 0.4376, 0.2658, 0.6721], ["Si", "2i", 0.4545, 0.7999, 0.8133], ["C", "2i", 0.0618, 0.6799, 0.3047], ["O", "2i", 0.2251, 0.9816, 0.8882], ["O", "2i", 0.3687, 0.1101, 0.3669], ["O", "2i", 0.3856, 0.6348, 0.697], ["O", "2i", 0.4158, 0.2734, 0.0182], ["N", "2i", 0.0228, 0.4325, 0.7601], ["N", "2i", 0.1382, 0.7988, 0.373]], "relaxed_in": "r²SCAN", "starting_structure": "a calculated one from the Open Quantum Materials Database"}, "ground_state": {"method": "r²SCAN", "program": "dft", "energy_above_hull_meV_per_atom": 0, "magnetic_order": "none"}, "notes_on_the_results": {"notes": ["By Löwdin's projections, N1's p orbital along the axis of Vzz holds 1.38 electrons, and the two across it 1.36 each on average; N2's p orbital along the axis of Vzz holds 1.33 electrons, and the two across it 1.39 each on average. These counts move charge from anions to cations, so they compare only between sites with like neighbours, and to about 0.03 electron. In our tests an imbalance of under 0.2 electron followed the gradient poorly.", "Where the asymmetry is near 1, Vzz's sign and axis say little."]}, "run_times": {"this_property": ["r²SCAN single point with electric field gradients (20 atoms, 150 k-points): 14 s on 16 vCPUs (AMD EPYC).", "r²SCAN single point (20 atoms, 150 k-points): 17 s on 16 vCPUs (AMD EPYC).", "Together these used 8.3 vCPU-minutes."]}}